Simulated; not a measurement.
{"formula": "Zr2TiNiIr2Al3", "space_group": "Amm2", "property": "Mössbauer parameters", "of": {"nucleus": "193Ir"}, "method": {"name": "r²SCAN", "program": "dft", "known_error": "These runs use's own PAW data, which differ from the ground state's."}, "notes": ["Spin–orbit coupling is left out, which can move the gradients at and beside Ir. In our tests it moved some heavy elements' by next to nothing, and Bi's in Bi₂Se₃ by over half."], "values": {"sites": {"Ir": {"isomer_shift_mm_per_s": 1.6, "quadrupole_splitting_mm_per_s": 6.52, "Vzz_1e21_V_per_m2": 42.0, "asymmetry": 0.2, "Vzz_axis": "along a"}}}, "structure": {"cell": {"a": 3.223, "b": 12.433, "c": 7.244}, "sites": [["Zr", "4d", 0, 0.1991, 0], ["Ti", "2a", 0, 0, 0.4065], ["Ni", "2a", 0, 0, 0.8034], ["Ir", "4e", 0.5, 0.1608, 0.3059], ["Al", "2b", 0.5, 0, 0.0618], ["Al", "4e", 0.5, 0.1234, 0.67]], "relaxed_in": "r²SCAN", "starting_structure": "a calculated one from the Open Quantum Materials Database"}, "ground_state": {"method": "r²SCAN", "program": "dft", "energy_above_hull_meV_per_atom": 54, "magnetic_order": "none"}, "notes_on_the_results": {"notes": ["The parameters are for atoms at rest. Velocities are for the γ ray of 73 keV. The splitting has the sign of eQVzz, for the ground level's tabulated quadrupole moment Q of +751 mb (Stone, IAEA, INDC(NDS)-0833, 2021).", "By Löwdin's projections in the DFT code, Ir's d orbitals hold 7.99 electrons, and dxy + dx²−y² − (dxz + dyz)/2 − dz² is +0.10, with z along the axis of Vzz. These counts move charge from anions to cations, so they compare only between sites with like neighbours, and to about 0.03 electron. A positive imbalance makes Vzz more positive, but uneven p orbitals, which aren't counted, often outweigh it.", "The isomer shift is against Ir metal, from the density at the nucleus by a straight line that is fitted to the measured shifts of 7 sites. So few sites make the known error itself unsure, and five of them are complex ions, which we calculated in salts of our own choice."]}, "run_times": {"this_property": ["r²SCAN single point with electric field gradients (9 atoms, 3,024 k-points): 2.5 min on 4 vCPUs (Intel Xeon).", "r²SCAN single point with electric field gradients on a coarser k-mesh as a check (9 atoms, 1,344 k-points): 37 s on 4 vCPUs (Intel Xeon).", "r²SCAN single point (9 atoms, 600 k-points): 41 s on 4 vCPUs (AMD EPYC).", "Together these used 15 vCPU-minutes."]}}